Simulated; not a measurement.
{"title": "Diffusion of Sc through Rh, by vacancies", "series": ["Guests in Rh, on the host's site", "Sc in elemental metals, on the host's site"], "method": "Plane-wave PAW DFT in our DFT code, in a neutral periodic cell of the ideal crystal, of fixed size, at 0 K, with no zero-point energy or spin–orbit coupling. The learned potential PET-OMat-S 1.0 proposed starting structures, and gives none of the values. r²SCAN relaxed them with quicker settings: a 2×2×2 k-mesh, a smearing of 0.2 eV, coarser grids, larger cores for a host's late metals, and plane waves that fade out around 390 eV. r²SCAN's energies are single points at those structures, on a 6×6×6 mesh (interpolated from a coarser one) with that cutoff at 450 eV and a search for lower electronic and magnetic states, and are extrapolated from a smearing of 0.1 eV to none. PBEsol, RPBE and optB86b-vdW gave single points on the coarse mesh, with spin only where r²SCAN has moments and with those structures stretched to each one's own lattice, and take r²SCAN's correction for the mesh.", "search": "The potential found 4 forms and tried 18 paths between them. r²SCAN then made 5 relaxations, screened the saddles that could matter by single points, and made 3 climbing-image elastic bands, from bent starts. No saddle's vibrations were calculated. The search allows one vacancy, within 4.9 Å of the guest, and at most one host atom on a wrong site, so it leaves out clusters of vacancies. This is diffusion through the perfect lattice, while in a real film grain boundaries are often much faster.", "definitions": "The migration barrier is the highest saddle of the lowest path found on which the guest can travel without end, over the defect's lowest form. The pair has to travel as a whole, so the vacancy must also get round the guest, or leave it and come back. A binding energy is positive where the two attract. The activation energies are the highest saddle over the lone guest on its site, with and without the cost of making the vacancy, and hold at low temperature while few guests are paired. But where a vacancy costs less than the binding energy, most guests on these sites are paired in equilibrium, so the one with equilibrium vacancies counts from the pair, and equals the migration barrier. Clusters aren't allowed for. A guest that prefers another sort of site has to pay that difference too. A removed host atom joins the host. A relaxation volume is by how much the defect would swell a free crystal, and directions are on the conventional cell's three axes.", "known_errors": "Against measurements, the main method's activation energies were 7% off on average (0.23 eV, and at worst 32% too low, for Pt in Pt) for self-diffusion in 9 metals, and 6% off on average (0.22 eV, and at worst 17% too high, for Al in Zr) for 14 solutes in Ni, W, Ti and Zr. Differences between guests in one host were off by 0.28 eV, which is 74% of their mean size, and 10 of the 11 over 0.3 eV had the right sign. That misses our mark for the differences. The barrier wasn't checked apart from the other terms. In tests, a final mesh 1.6 times as dense moved 9 barriers by 0.01 eV on average (0.4% of their size, and 0.03 eV at most), and 21 vacancies' formation energies by 0.03 eV on average (1.4% of their size, and 0.13 eV at most). Cells of twice the size moved 14 barriers by 0.09 eV on average (3.0% of their size, and 0.39 eV at most), and 12 vacancies' formation energies by 0.07 eV on average (2.3% of their size, and 0.29 eV at most). VASP in our DFT code's place moved 7 barriers by 0.01 eV on average (0.3% of their size, and 0.02 eV at most), and 4 vacancies' formation energies by 0.01 eV on average (0.3% of their size, and 0.02 eV at most). The search can miss a lower path or form. Of 53 routes that a test searched again, twice as hard and with other potentials, 4 ended with a saddle or a resting form over 0.1 eV lower, and 2 with one that much higher, by up to 23% of the barrier. Binding energies are less sure in proportion. The denser mesh moved 7 of them by 0.03 eV on average (9% of their size, and 0.06 eV at most), and the larger cells moved 10 by 0.04 eV (10%, and 0.14 eV at most).", "host": {"name": "Rh", "structure": "face-centred cubic", "space_group": "Fm-3m (225)", "r²SCAN lattice constants, Å": [3.801, 3.801, 3.801], "r²SCAN bulk modulus, GPa": 280, "supercell": "108 sites, at least 11.4 Å from their images"}, "values": {"migration barrier, eV": {"r²SCAN": 1.79, "PBEsol": 1.98, "RPBE": 1.64, "optB86b-vdW": 1.81}, "vacancy's formation energy, eV": {"r²SCAN": 1.84, "PBEsol": 2.17, "RPBE": 1.76, "optB86b-vdW": 2.04}, "activation energy with equilibrium vacancies, eV": {"r²SCAN": 3.52, "PBEsol": 3.98, "RPBE": 3.25, "optB86b-vdW": 3.71}, "binding energy of the lowest pair, eV": {"r²SCAN": 0.12, "PBEsol": 0.16, "RPBE": 0.15, "optB86b-vdW": 0.14}, "activation energy at a fixed concentration of vacancies, eV": {"r²SCAN": 1.68, "PBEsol": 1.82, "RPBE": 1.49, "optB86b-vdW": 1.67}, "r²SCAN binding energy of a pair 4.66 Å apart, partly with the quicker settings, eV": -0.03, "the path's highest hop that moves the guest": {"in which": "the guest moves 2.31 Å", "its top over the lowest pair, eV": {"r²SCAN": 0.7, "PBEsol": 0.68, "RPBE": 0.62, "optB86b-vdW": 0.69}}, "directions": "That barrier is for travel in all three dimensions.", "agreement": "r²SCAN, PBEsol, RPBE and optB86b-vdW put the migration barrier from 1.64 to 1.98 eV, a spread of 19% of r²SCAN's value."}, "rates": {"about": "Each is log₁₀ of a rate in s⁻¹, as ν exp(−E/kT) with that functional's energy. ν is 3.4 THz, the frequency in a sine-shaped well of the limiting hop's r²SCAN height, length and mass. That leaves out the entropy and the number of equivalent hops, which can add two or more decades, and an error of 0.1 eV is 0.75 decades at 400 °C.", "one pair's passages over the highest saddle": {"100 °C": {"r²SCAN": -11.7, "PBEsol": -14.2, "RPBE": -9.7, "optB86b-vdW": -11.9}, "400 °C": {"r²SCAN": -0.9, "PBEsol": -2.3, "RPBE": 0.2, "optB86b-vdW": -1.0}, "800 °C": {"r²SCAN": 4.1, "PBEsol": 3.2, "RPBE": 4.8, "optB86b-vdW": 4.0}}, "one guest atom's, with equilibrium vacancies": {"100 °C": {"r²SCAN": -35.0, "PBEsol": -41.3, "RPBE": -31.3, "optB86b-vdW": -37.6}, "400 °C": {"r²SCAN": -13.8, "PBEsol": -17.3, "RPBE": -11.8, "optB86b-vdW": -15.3}, "800 °C": {"r²SCAN": -4.0, "PBEsol": -6.2, "RPBE": -2.7, "optB86b-vdW": -4.9}}}, "the lowest form, in r²SCAN": {"form": "The guest is on a site of Rh, 0.19 Å from its centre. Empty site: Rh (2.5 Å from the guest).", "guest's nearest atoms' distances, Å": {"Rh": [2.65, 2.65, 2.65, 2.65, 2.71, 2.71, 2.79, 2.79, 2.79, 2.79, 2.87]}, "guest's Bader charge, e": 1.59, "guest's Bader volume, Å³": 9.4, "guest's moment, μB": 0.0, "relaxation volume, Å³": -0.5, "atoms around the guest (x y z from it, Å)": "Rh -1.79 0.12 1.95; Rh 0.12 -1.79 1.95; Rh -1.79 0.12 -1.95; Rh 0.12 -1.79 -1.95; Rh -1.78 2.04 0.00; Rh 2.04 -1.78 0.00; Rh 0.13 2.04 1.90; Rh 2.04 0.13 1.90; Rh 2.04 0.13 -1.90; Rh 0.13 2.04 -1.90; Rh 2.03 2.03 0.00"}, "the highest saddle, in r²SCAN": {"on a hop in which": "an atom of Rh moves 2.59 Å", "that atom's nearest atoms' distances, Å": {"Rh": [2.46, 2.46, 2.47, 2.48, 2.85, 2.9, 2.94, 2.96]}, "guest's nearest atoms' distances, Å": {"Rh": [2.63, 2.63, 2.65, 2.67, 2.72, 2.72, 2.79, 2.8, 2.8, 2.81, 2.87, 3.35]}, "guest's Bader charge, e": 1.59, "guest's Bader volume, Å³": 9.3, "guest's moment, μB": 0.0, "relaxation volume, Å³": 2.3, "atoms around the guest (x y z from it, Å)": "Rh 0.07 -1.79 -1.92; Rh -1.77 0.13 1.95; Rh 0.14 -1.79 1.95; Rh -1.75 0.29 -2.00; Rh -1.76 2.07 0.01; Rh 2.05 -1.79 0.00; Rh 0.15 2.04 1.90; Rh 2.04 0.12 -1.91; Rh 2.05 0.13 1.90; Rh 0.16 2.06 -1.91; Rh 2.04 2.02 0.00; Rh -2.68 -1.75 -1.00"}, "path": {"about": "Energies here are r²SCAN's with the quicker settings, over form A, which is the lowest with the final ones. These hops can be repeated without end, and each round advances the guest by 1.34 Å along [1 0 1] on average.", "forms": {"A": {"energy, eV": 0.0, "form": "The guest is on a site of Rh, 0.19 Å from its centre. Empty site: Rh (2.5 Å from the guest)."}, "B": {"energy, eV": 0.14, "form": "The guest is on a site of Rh, 0.01 Å from its centre. Empty site: Rh (4.6 Å from the guest)."}}, "hops": [{"from": "A", "to": "B", "in which": "an atom of Rh moves 2.59 Å", "top, eV": 1.66}, {"from": "B", "to": "A", "in which": "an atom of Rh moves 2.59 Å", "top, eV": 1.66}, {"from": "A", "to": "A", "in which": "the guest moves 2.31 Å", "top, eV": 0.72}]}, "run_times": ["r²SCAN relaxation of the perfect supercell, in our DFT code (108 atoms): 53 s on 16 vCPUs (AMD EPYC).", "r²SCAN single points at the full cutoff, on the fine mesh with a search for lower electronic states, and on the coarse mesh, in our DFT code, 2 runs (107 to 108 atoms): 690 to 825 s each on 16 vCPUs (AMD EPYC).", "single points in PBEsol, RPBE, optB86b-vdW, in our DFT code, 2 runs (107 to 108 atoms): 174 to 183 s each on 8 vCPUs (AMD EPYC).", "relaxations of a reference crystal or molecule in each functional, in our DFT code, 4 runs (1 to 2 atoms): 6 to 20 s each on 8 vCPUs (AMD EPYC).", "a search for forms and paths with the learned potential PET-OMat-S 1.0, which only proposes structures (107 atoms): 114 s on 8 vCPUs (AMD EPYC).", "a stretch of the search for the lowest path, which is many r²SCAN relaxations and elastic bands, in our DFT code (107 atoms): 50 s on one H100.", "r²SCAN single points at the full cutoff, on the fine mesh with a search for lower electronic states, and on the coarse mesh, in our DFT code, 5 runs (107 to 108 atoms): 37 to 52 s each on one H100.", "single points in PBEsol, RPBE, optB86b-vdW, in our DFT code, 2 runs (107 to 108 atoms): 14 to 27 s each on one H100.", "a search for single sites' forms with the learned potential PET-OMat-S 1.0, which only proposes structures, 2 runs (107 to 108 atoms): 76 to 89 s each on 4 vCPUs (AMD EPYC, Intel Xeon).", "r²SCAN relaxations of one site, in our DFT code, 2 runs (107 to 108 atoms): 44 to 56 s each on 8 vCPUs (AMD EPYC)."]}